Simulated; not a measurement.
{"formula": "La2PtS", "space_group": "R-3m", "property": "orbital make-up of the electronic states", "method": {"name": "r²SCAN+rVV10, with Löwdin's projections of the states", "program": "our DFT code", "known_error": "In our tests on 61 crystals, our DFT code and VASP agreed within 0.05 eV on a centre and 1 point on a share nine times in ten, but another choice of orbitals often changes a share by 10 to 60% of itself, and typically moves a centre by 0.1 eV, or by 0.3 for an early metal's d and 0.7 for a metal's p."}, "notes": ["Our DFT code projects the states on free atoms' orbitals, made orthogonal by Löwdin's method, and our own script averages over energy, so counts and shares are approximate.", "A shell's centre is the mean energy of the middle 80% of its filled states, over all its element's atoms, and its marks are the means around their 10% and 90% points. Its count includes its share of the bonds, so a formally empty shell has one too.", "Energies are from the Fermi level, and states are counted down to −12 eV, or −17 for La 5d and S 3p. A shell may have gaps between its marks, so its centre is a mean and needn't be a level. Weight in a distant band can pull a mark far out, and the centre too.", "Densities of states are of both spins, and are converged to about 5%, except beside narrow peaks and in dips. Those at the Fermi level are averaged over about 0.1 eV, so beside a steep edge they take in its tail.", "The rest of the states lies in shells that aren't named, such as most elements' outer s, or in no orbital, as between the atoms. Most metals' empty p shells aren't projected on, so their neighbours' counts and shares take in part of that weight.", "The d shell of La is wide enough to take in part of the neighbours' states, so its weight in the filled states and at the Fermi level can be too high.", "The f shell of La is empty in the free atom, so its count is mixed in from other states, and its weight in the filled states and at the Fermi level depends much on the projection.", "These states are calculated without spin–orbit coupling, which would split Pt 5d."], "caution": "The crystal's structure or ground state is in some doubt; see the notes after the results.", "structure": {"cell": {"a": 4.128, "c": 21.772}, "sites": [["La", "6c", 0, 0, 0.2531], ["Pt", "3a", 0, 0, 0], ["S", "3b", 0, 0, 0.5]], "relaxed_in": "r²SCAN+rVV10", "starting_structure": "a calculated one from the Alexandria database"}, "values": {"filled_shells": {"La 5d": {"electrons_per_atom": 2.0, "centre_eV": -3.06, "lower_mark_eV": -6.1, "upper_mark_eV": -0.3}, "La 4f": {"electrons_per_atom": 0.2, "centre_eV": -2.79, "lower_mark_eV": -4.2, "upper_mark_eV": -0.3}, "Pt 5d": {"electrons_per_atom": 8.9, "centre_eV": -3.76, "lower_mark_eV": -4.4, "upper_mark_eV": -3.3}, "S 3p": {"electrons_per_atom": 4.6, "centre_eV": -4.16, "lower_mark_eV": -4.9, "upper_mark_eV": -3.2}}, "states_at_the_fermi_level_per_eV_per_atom": 0.58, "mean_states_per_eV_per_atom_in_ranges_from_the_fermi_level": {"−1.5 to 0 eV": 0.33, "−0.3 to 0 eV": 0.55, "0 to 0.3 eV": 0.98, "0 to 1.5 eV": 0.96}, "shares_at_the_fermi_level_percent": {"La 5d": 66, "La 4f": 7, "Pt 5d": 3, "S 3p": 3, "the rest": 22}, "states_at_the_fermi_level_per_eV_per_atom_of_its_element": {"La 5d": 0.77, "La 4f": 0.079, "Pt 5d": 0.07, "S 3p": 0.059}}, "ground_state": {"method": "r²SCAN+rVV10", "program": "our DFT code", "energy_above_hull_meV_per_atom": 98, "magnetic_order": "none"}, "notes_on_the_results": {"notes": ["Within 1.5 eV of the Fermi level the density of states, per eV and atom and averaged over about 0.1 eV, is highest (1.48) at +1.35 eV. Unaveraged, it is under 0.002, as in a gap or a very light band, from about −2.63 to −1.38 eV.", "The remaining notes are on the crystal's structure and ground state.", "Spin–orbit coupling takes the ground state's density of states at the Fermi level from 0.58 to 0.42 per eV per atom. So large a change may come from a sharp peak, and is then unreliable."]}, "run_times": {"this_property": ["Our DFT code, r²SCAN+rVV10 single point with density of states (4 atoms, 10×10×10 k-mesh, 19×19×19 k-mesh for the density of states): 18 s on 16 vCPUs (AMD EPYC)."]}}